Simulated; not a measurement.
{"series": "Films of LuNi2Si2 (space group I4/mmm) with diffuse faces", "what_changes": "the face and the current's direction", "about": "These values are gathered from the members' own records, and the series may have further members that aren't given here. A pair of members is compared in the methods that have both. The methods disagree on it if two put it in opposite orders, each by more than any stated margin, and it's otherwise too close to tell if one is within that margin. Signs are counted likewise. A percentage is null where the mean size is within the margin. Agreement between methods doesn't show that they're right.", "quantities": [{"quantity": "the resistivity at 10 nm and 295 K, in µΩ cm", "methods_and_checks": ["Plane-wave PAW DFT, on perfect crystals, each at its functional's own 0 K lattice. Each film or square line is a flawless single crystal at 295 K, with the bulk's bands, and with walls that are assumed to scatter every electron diffusely. Grain boundaries, liners, surface states and confinement are left out, so the narrowest widths only show that model's limit. It's solved in the relaxation-time approximation, in which each state takes the transport time of the nearest patch of the Fermi surface in the bulk's full Boltzmann solution for scattering by phonons. A mean is over 192 evenly spread orientations, as for long grains in series. This model passed its lab check on elemental metals' films. With diffuse faces the main method differed from 16 measured rises in resistivity of thin single-crystal films, of 6 elemental metals and nearly all from one laboratory, by 39% on average (12 too low), where our limit for passing is 50%, and gave about half of the one magnet's. It differed from 12 less certain values by a factor of 1.5 on average. An earlier study of this model missed a stricter limit on more films. Lines are unchecked. No compound has a firm check. The indices count a conventional cell whose a, b and c are 3.88, 3.88 and 9.45 Å."], "members": [{"member": "(001), with the current along [100]", "r²SCAN": 26.8, "PBEsol": 25.9, "RPBE": 27.9, "r²SCAN with spin–orbit coupling": 27.2}, {"member": "(001), with the current at right angles to [100]", "r²SCAN": 26.8, "PBEsol": 25.9, "RPBE": 27.9, "r²SCAN with spin–orbit coupling": 27.2}, {"member": "(100), with the current along [010]", "r²SCAN": 27.0, "PBEsol": 26.1, "RPBE": 28.1, "r²SCAN with spin–orbit coupling": 27.3}, {"member": "(100), with the current at right angles to [010]", "r²SCAN": 14.3, "PBEsol": 14.0, "RPBE": 14.7, "r²SCAN with spin–orbit coupling": 14.5}, {"member": "(110), with the current along [1-11]", "r²SCAN": 17.1, "PBEsol": 16.6, "RPBE": 17.6, "r²SCAN with spin–orbit coupling": 17.4}, {"member": "(110), with the current at right angles to [1-11]", "r²SCAN": 22.5, "PBEsol": 21.8, "RPBE": 23.3, "r²SCAN with spin–orbit coupling": 22.8}, {"member": "(101), with the current along [010]", "r²SCAN": 27.3, "PBEsol": 26.3, "RPBE": 28.3, "r²SCAN with spin–orbit coupling": 27.6}, {"member": "(101), with the current at right angles to [010]", "r²SCAN": 16.4, "PBEsol": 16.0, "RPBE": 16.8, "r²SCAN with spin–orbit coupling": 16.6}, {"member": "(111), with the current along [1-10]", "r²SCAN": 25.4, "PBEsol": 24.5, "RPBE": 26.4, "r²SCAN with spin–orbit coupling": 25.8}, {"member": "(111), with the current at right angles to [1-10]", "r²SCAN": 15.5, "PBEsol": 15.1, "RPBE": 15.9, "r²SCAN with spin–orbit coupling": 15.7}], "agreement": {"margin": 0.2, "all methods": {"on_each_member's_sign": {"agree": 10, "disagree": 0}, "on_each_pair's_order": {"agree": 41, "disagree": 0, "too_close_to_tell": 4}}, "PBEsol against r²SCAN": {"on_each_member's_sign": {"agree": 10, "disagree": 0}, "on_each_pair's_order": {"agree": 41, "disagree": 0, "too_close_to_tell": 4}, "mean_difference": -0.69, "mean_absolute_difference_as_percent_of_the_mean_size": 3.1, "mean_absolute_difference_in_changes_between_members_as_percent_of_their_mean_size": 4.9}, "RPBE against r²SCAN": {"on_each_member's_sign": {"agree": 10, "disagree": 0}, "on_each_pair's_order": {"agree": 41, "disagree": 0, "too_close_to_tell": 4}, "mean_difference": 0.78, "mean_absolute_difference_as_percent_of_the_mean_size": 3.6, "mean_absolute_difference_in_changes_between_members_as_percent_of_their_mean_size": 5.8}, "r²SCAN with spin–orbit coupling against r²SCAN": {"on_each_member's_sign": {"agree": 10, "disagree": 0}, "on_each_pair's_order": {"agree": 42, "disagree": 0, "too_close_to_tell": 3}, "mean_difference": 0.3, "mean_absolute_difference_as_percent_of_the_mean_size": 1.4, "mean_absolute_difference_in_changes_between_members_as_percent_of_their_mean_size": 1.5}}}]}